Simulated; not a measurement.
{"formula": "Fe2TiO4", "space_group": "Imma", "property": "the elastic constants, and the bulk, shear and Young's moduli", "method": {"name": "small strains, starting from the crystal as relaxed in BEEF-vdW", "program": "VASP 6.6.1", "run_in": "BEEF-vdW", "as_run": ["VASP strained the relaxed crystal, in BEEF-vdW."], "in_general": "The cell is strained slightly along each independent direction, its atoms are relaxed, and the elastic constants are read from the stresses, in the ground state's own method and magnetic order. The moduli are Hill's means for a dense polycrystal at 0 K. They say how a perfect crystal gives at first, and nothing of when it yields or breaks. Our DFT code, VASP or ABINIT gives the forces and stresses, and our own scripts fit the constants to them. Outside our DFT code they also relax the atoms, and they correct VASP's stress for its cutoff.", "caveats": ["The ground state's runs didn't search the filling of the open d or f shell, so a state of lower energy, perhaps with a gap, may have been missed.", "The real crystal is a cubic inverse spinel, with Ti and Fe mixed on the octahedral sites. This is an ordered model of it, in Imma, whose a and b axes lie at 45° to the cube's."]}, "notes": ["VASP strained the relaxed crystal, in BEEF-vdW."], "caution": "Some of these results are doubtful; see the notes after them.", "structure": {"cell": {"a": 5.924, "b": 6.03, "c": 8.681}, "sites": [["Fe", "4c", 0.25, 0.25, 0.25], ["Fe", "4e", 0, 0.25, 0.635], ["Ti", "4a", 0, 0, 0], ["O", "8h", 0, 0.0082, 0.2304], ["O", "8i", 0.2313, 0.25, 0.0032]], "relaxed_in": "BEEF-vdW", "starting_structure": "a guess, made by putting its elements into the structure of NiFe2O4 from the Materials Project"}, "values": {"bulk_modulus_in_GPa": null, "shear_modulus_in_GPa": null, "Young's_modulus_in_GPa": null}, "notes_on_the_results": {"notes": ["Stiffness: no reliable result. A strained cell lies 2.1 meV per atom lower than it would if its stress were linear in the strain, so the stresses give no reliable elastic constants. That can happen where a strain lets an open shell's orbitals or spins settle into another state, or where the crystal is near an instability.", "A linear fit to the stresses all the same gives, in GPa, C₁₁ = 192, C₁₂ = 99.5, C₁₃ = 117, C₂₂ = 264, C₂₃ = 120, C₃₃ = 195, C₄₄ = 39.6, C₅₅ = 52.6, C₆₆ = 20.1 (atoms relaxed under strains of about 2%, x along a and y in the plane of a and b). Hill's mean of those gives a bulk modulus of 146 GPa and a shear modulus of 40.2 GPa. These numbers may be far off, and don't count as results."]}, "run_times": {"this_calculation": ["The learned potential PET-OMat, finite-difference Hessian to precondition DFT's relaxation, 7 runs (14 atoms): 8 to 9 s each on 4 vCPUs (Intel Xeon), summing to 57 s.", "VASP, BEEF-vdW relaxation in a fixed cell for the elastic constants, 7 runs (14 atoms, 10×10×10 k-mesh, spin-polarised): from 53 min (3 steps) to 5.0 h (5 steps) on 16 vCPUs (AMD EPYC), summing to 23 h.", "Together these used 367 vCPU-hours."]}}